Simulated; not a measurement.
{"formula": "KSbTeSe", "space_group": "P3m1", "property": "refractive index and optical absorption", "method": {"name": "r²SCAN+rVV10 by independent particles, moved to HSE06's gap, without excitons, local fields, phonons or spin–orbit coupling", "program": "dft", "known_error": "In our tests on 54 crystals with direct gaps over 1.2 eV, it missed the refractive index measured below the gap by 3% on average, while Abbe numbers were about a quarter too high, and absorption near the edge was often only half the measured."}, "notes": ["The onsets share the error of HSE06's gap. In our tests on 150 semiconductors to which it gave 1 to 4 eV, HSE06 missed the measured gap by 0.3 eV on average, and was up to about 1 eV too narrow in ionic ones.", "Coordinates of k are in the reciprocal axes of the conventional cell.", "The remaining notes are on the crystal's structure and ground state.", "Without spin–orbit coupling, a narrow gap in r²SCAN+rVV10 of a compound of Sb, Te, Hg or Tl can be too wide as well as too narrow.", "With spin–orbit coupling a gap in r²SCAN+rVV10 is usually too narrow, so it needn't be nearer the real one than the gap without."], "caution": "Some of these results are doubtful; see the notes after them.", "values": {"refractive_index_at_long_wavelengths": 3.41, "electronic_permittivity": 11.6, "refractive_index_at_589_nm": 4.63, "refractive_index_at_589_nm_by_polarisation": {"across c": 5.09, "along c": 3.54}, "birefringence_at_long_wavelengths": 0.505, "birefringence_at_589_nm": 1.55, "abbe_number": null, "onset_of_direct_absorption_at_1_per_μm_eV": 1.79, "onset_above_band_gap_eV": 0.57, "onset_of_direct_absorption_at_10_per_μm_eV": 1.97, "direct_absorption_at_589_nm_per_μm": 18, "efficiency_of_an_ideal_solar_cell_0.5_μm_thick_by_direct_absorption_percent": 16.5}, "structure": {"cell": {"a": 4.296, "c": 8.028}, "sites": [["K", "1a", 0, 0, 0], ["Sb", "1a", 0, 0, 0.4657], ["Te", "1b", "1/3", "2/3", 0.688], ["Se", "1c", "2/3", "1/3", 0.2704]], "relaxed_in": "r²SCAN+rVV10", "starting_structure": "a calculated one from the Alexandria database"}, "ground_state": {"method": "r²SCAN+rVV10", "program": "dft", "energy_above_hull_meV_per_atom": 32, "magnetic_order": "none"}, "notes_on_the_results": {"notes": ["Every transition is moved up by 0.29 eV, which makes the least direct gap 1.79 eV, as in HSE06. The band gap in HSE06 is 1.23 eV, and without phonons nothing is absorbed between the two.", "The transition across r²SCAN+rVV10's least direct gap, at a point near k = (0.19, 0, 0.12), is allowed: its Kane energy 2|p|²/m is 1.97 eV, as a mean over polarisations (2.9 across c and 0.17 along c).", "The polarisations' onsets lie close together: their spread, from where one reaches 1 per μm to where all do, is 0.05 eV.", "Up to 9 eV, the mean ε₂, smoothed by 0.1 eV, has peaks of 22 at 2.7 eV, 25 at 3.3 eV, 2.1 at 6.5 eV and 5.1 at 7.9 eV.", "Light of 589 nm lies above the direct gap, so the index there is the real part of a complex one, which we haven't tested and which can change fast with the wavelength. The mean index rises by 0.8575 from 656 to 486 nm, for an Abbe number of 4.2, which doesn't count, since the crystal absorbs at or near those wavelengths.", "Sunlight (AM1.5G) offers 38.6 mA/cm² above the band gap of 1.23 eV, of which a film 500 nm thick on a mirror, with no reflection at its front, absorbs 19.6 by direct transitions. With only the radiative loss of a perfect absorber with that gap, a film's efficiency would be 16.5%. With so indirect a gap a real film also absorbs with a phonon's help, as silicon does, and could be far more efficient.", "Spin–orbit coupling, which is left out, narrows the least direct gap by 0.20 eV, and may move the onsets by as much."]}, "run_times": {"this_property": ["HSE06 single point with band energies (4 atoms, 196 k-points, bands at 4 k-points): 43 s on 16 vCPUs (Intel Xeon).", "r²SCAN+rVV10 single point with independent-particle optics (4 atoms, 196 k-points, 51 bands, k·p interpolation between the k-points): 44 s on 4 vCPUs (Intel Xeon).", "r²SCAN+rVV10 single point with independent-particle optics (4 atoms, 196 k-points, 1 k-point for the optics, 9 empty bands): 33 s on 4 vCPUs (Intel Xeon).", "Together these used 17 vCPU-minutes."]}}